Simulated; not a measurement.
{"formula": "BiSnSbO6", "space_group": "P312", "property": "effective masses", "method": {"name": "r²SCAN without spin–orbit coupling or phonons, as the bare bands' conductivity masses, averaged over each edge's carriers at 300 K", "program": "The DFT code and BoltzTraP2 26.3.1", "known_error": "Without spin–orbit coupling, masses in compounds of Tl, Pb, Bi, Po or At can be far off, and in our tests on two lead chalcogenides were about four times the measured ones or more."}, "notes": ["A carrier's mass is the harmonic mean over directions.", "The distance to the next band is the least at one k-point, among the states within 0.1 eV of the edge.", "Spin–orbit coupling on its heavy atoms can change the masses markedly.", "Coordinates of k are in the reciprocal axes of the conventional cell.", "The remaining notes are on the crystal's structure and ground state.", "With spin–orbit coupling a gap in r²SCAN is usually too narrow, so it needn't be nearer the real one than the gap without."], "values": {"electron_mass_mₑ": 0.47, "electron_masses_by_direction_mₑ": {"in the ab plane": 0.4, "along c": 0.74}, "electron_density_of_states_mass_mₑ": 0.48, "effective_density_of_conduction_states_at_300_K_per_cm3": 8.3e+18, "conduction_bottom_at": "A", "distance_to_the_next_conduction_band_eV": 1.97, "hole_mass_mₑ": 0.69, "hole_masses_by_direction_mₑ": {"in the ab plane": 0.79, "along c": 0.56}, "hole_density_of_states_mass_mₑ": 1.1, "effective_density_of_valence_states_at_300_K_per_cm3": 2.8e+19, "valence_top_at": "near k = (0.33, 0.33, 0.18)", "distance_to_the_next_valence_band_eV": 1.1}, "structure": {"cell": {"a": 5.357, "c": 4.965}, "sites": [["Bi", "1a", 0, 0, 0], ["Sn", "1d", "1/3", "2/3", 0.5], ["Sb", "1f", "2/3", "1/3", 0.5], ["O", "6l", 0.3697, 0.01, 0.2791]], "relaxed_in": "r²SCAN", "starting_structure": "a calculated one, made by putting other elements into a structure from the Materials Project or the Crystallography Open Database and relaxing it with the learned potential PET-OMat"}, "ground_state": {"method": "r²SCAN", "program": "dft", "energy_above_hull_meV_per_atom": 30, "magnetic_order": "none"}, "notes_on_the_results": {"notes": ["The remaining notes are on the crystal's structure and ground state.", "Without spin–orbit coupling, a wide gap in r²SCAN of an oxide of Bi is typically within about 10% of the measured edge of absorption."]}, "run_times": {"this_property": ["r²SCAN single point with band energies, 3 runs (9 atoms, 96 k-points): from 7 s (bands at 1 k-point) to 18 s (bands at 143 k-points) on 4 vCPUs (AMD EPYC), summing to 36 s.", "r²SCAN single point with band energies, 3 runs (9 atoms, 96 k-points): from 7 s (bands at 320 k-points) to 11 s (bands at 226 k-points) on 16 vCPUs (AMD EPYC), summing to 26 s.", "BoltzTraP2, band interpolation and Boltzmann transport (9 atoms, 2 bands, 399 irreducible k-points): 6 s on 4 vCPUs (AMD EPYC).", "Together these used 9.7 vCPU-minutes."]}}